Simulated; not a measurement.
{"formula": "C10H16B2Cl6P2", "space_group": "Cmc2_1", "property": "effective masses", "method": {"name": "r²SCAN+rVV10 without spin–orbit coupling or phonons, as the bare bands' conductivity masses, averaged over each edge's carriers at 300 K", "program": "The DFT code and BoltzTraP2 26.3.1"}, "notes": ["A carrier's mass is the harmonic mean over directions.", "The distance to the next band is the least at one k-point, among the states within 0.1 eV of the edge.", "A density-of-states mass gives the effective density of states at 300 K, and can lie under the conductivity mass where a band isn't parabolic.", "Values are capped at 50 mₑ. A heavier mass is only rough, and the interpolation's noise can make it far too light.", "Coordinates of k are in the reciprocal axes of the conventional cell.", "The remaining notes are on the crystal's structure and ground state.", "In a crystal of molecules, the gap in r²SCAN+rVV10 was typically 35 to 45% narrower than by G₀W₀ in our tests."], "values": {"electron_mass_mₑ": 4.1, "electron_masses_by_direction_mₑ": {"along b": 1.7, "along a": 6.9, "along c": "over 50"}, "electron_density_of_states_mass_mₑ": 6.8, "effective_density_of_conduction_states_at_300_K_per_cm3": 4.4e+20, "conduction_bottom_at": "zone-boundary point k = (0, 1, 0)", "distance_to_the_next_conduction_band_eV": 0.0, "hole_mass_mₑ": 8.6, "hole_masses_by_direction_mₑ": {"along c": 4.4, "along a": 16, "along b": 16}, "hole_density_of_states_mass_mₑ": 7.7, "effective_density_of_valence_states_at_300_K_per_cm3": 5.3e+20, "valence_top_at": "zone-boundary point k = (0, 1, 0)", "distance_to_the_next_valence_band_eV": 0.0}, "structure": {"cell": {"a": 10.219, "b": 13.311, "c": 13.655}, "sites": [["C", "8b", 0.0686, 0.1174, 0], ["C", "8b", 0.0681, 0.2543, 0.1144], ["C", "8b", 0.137, 0.1862, 0.0573], ["C", "8b", 0.2208, 0.068, 0.506], ["C", "8b", 0.2225, 0.4179, 0.3585], ["H", "8b", 0.121, 0.3069, 0.1601], ["H", "8b", 0.1453, 0.1068, 0.548], ["H", "8b", 0.1522, 0.3851, 0.4097], ["H", "8b", 0.174, 0.4745, 0.3136], ["H", "8b", 0.2112, 0.4694, 0.0557], ["H", "8b", 0.2431, 0.1864, 0.0587], ["H", "8b", 0.2365, 0.1408, 0.8121], ["H", "8b", 0.2264, 0.3775, 0.9611], ["B", "4a", 0, 0.0303, 0.3487], ["B", "4a", 0, 0.3539, 0.6957], ["P", "8b", 0.148, 0.0236, 0.9263], ["Cl", "4a", 0, 0.0287, 0.7269], ["Cl", "4a", 0, 0.168, 0.3486], ["Cl", "4a", 0, 0.2828, 0.5779], ["Cl", "4a", 0, 0.491, 0.6656], ["Cl", "8b", 0.1491, 0.3231, 0.7668]], "relaxed_in": "r²SCAN+rVV10", "starting_structure": "a measured one from the Crystallography Open Database"}, "ground_state": {"method": "r²SCAN+rVV10", "program": "dft", "energy_above_hull_meV_per_atom": 35, "magnetic_order": "none"}, "notes_on_the_results": {"notes": ["Electrons, whose edge lies at the zone-boundary point k = (0, 1, 0): 1.73 mₑ along b, 6.90 along a and 82 along c, with a harmonic mean of 4.09. Their density-of-states mass, with all bands and valleys, is 6.76 mₑ. At the edge's own wavevector, the next band lies 0.01 eV higher. Among the states within 0.1 eV of the edge, that vertical distance falls to zero."], "on_the_method": {"known_error": "We have no test on crystals of molecules or on bands as narrow as its electrons' and holes', whose masses depend strongly on the functional, and whose real carriers often hop as small polarons."}}, "run_times": {"this_property": ["r²SCAN+rVV10 single point with band energies, 6 runs (72 atoms, 16 k-points): from 14 s (bands at 1 k-point) to 6.2 min (bands at 320 k-points) on 16 vCPUs, summing to 15 min.", "BoltzTraP2, band interpolation and Boltzmann transport (72 atoms, 15 bands, 260 irreducible k-points): 3 s on 4 vCPUs (Intel Xeon).", "Together these used 4.1 vCPU-hours."]}}